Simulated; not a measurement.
{"formula": "K3Cu2RhF9", "space_group": "P-3m1", "property": "band gap", "method": {"name": "HSE06, without phonons or spin–orbit coupling", "program": "dft", "known_error": "In our tests HSE06 and r²SCAN disagreed on which magnets are half-metals, as on Co₂MnSi and Co₂FeSi, and we have no test of one spin's gap against measurement."}, "notes": ["HSE06 exaggerates a metal's splitting of the spins, and can make a half-metal of one that really has no such gap, or no moments.", "The calculation keeps the crystal's symmetry, so it could miss a gap that needs orbitals or charges to order, or atoms to pair.", "Spin–orbit coupling, which is left out, can open a gap in a partly filled 4d or 5d shell.", "An atomic sphere holds only a third to three quarters of a 4d or 5d ion's spin.", "The remaining notes are on the crystal's structure and ground state.", "Without a U, r²SCAN can turn an insulating oxide or halide with moments into a metal.", "r²SCAN can give a metal moments that are too large, or that the real one lacks, and can choose the wrong order."], "caution": "Some of these results are doubtful; see the notes after them.", "structure": {"cell": {"a": 5.76, "c": 7.055}, "sites": [["K", "1a", 0, 0, 0], ["K", "2d", "1/3", "2/3", 0.3237], ["Cu", "2d", "1/3", "2/3", 0.8396], ["Rh", "1b", 0, 0, 0.5], ["F", "3e", 0.5, 0, 0], ["F", "6i", 0.1663, 0.8337, 0.6647]], "relaxed_in": "r²SCAN", "starting_structure": "a calculated one from the Alexandria database"}, "values": {"band_gap_eV": 0.0, "gap_of_one_spin_eV": 3.3, "sizes_of_the_largest_moments_within_atomic_spheres_μB": {"Cu": 0.56, "Rh": 0.23}}, "ground_state": {"method": "r²SCAN", "program": "dft", "energy_above_hull_meV_per_atom": 33, "band_gap_eV": 0.0, "magnetic_order": "ferromagnetic"}, "notes_on_the_results": {"notes": ["The valence and conduction bands overlap, by at least 0.17 eV.", "It is a half-metal in HSE06: the majority spin has a gap of 3.30 eV, with the Fermi level about 2.1 eV above the gap's lower edge.", "HSE06's state is the lower of two that were found with the d or f orbitals filled differently, by 22 meV per atom.", "In r²SCAN it is a half-metal too.", "The remaining notes are on the crystal's structure and ground state.", "The Cu ions lie on a symmetry axis and, by a rough count from the net moment, may have their d level partly filled, and no run started from a Jahn–Teller distortion that alternates from ion to ion. So r²SCAN could have missed a gap that needs such a distortion, or an order of the orbitals or charges."]}, "run_times": {"this_property": ["HSE06 single point with band energies (15 atoms, 100 k-points, bands at 9 k-points, spin-polarised): 4.1 min on 16 vCPUs (Intel Xeon).", "PBEsol+U single point, 5 runs (15 atoms, 18 k-points, spin-polarised): 4 to 41 s each on 4 vCPUs (AMD EPYC), summing to 97 s.", "PBEsol+U search for the lowest filling of the orbitals (15 atoms, 18 k-points, spin-polarised, light settings): 2.5 min on 4 vCPUs (Intel Xeon).", "PBEsol+U single point, 3 runs (15 atoms, 18 k-points, spin-polarised): 5 to 18 s each on 4 vCPUs (AMD EPYC), summing to 35 s.", "HSE06 single point with band energies (15 atoms, 100 k-points, bands at 9 k-points, spin-polarised): 1.9 min on 16 vCPUs (AMD EPYC).", "Together these used 1.9 vCPU-hours."]}}